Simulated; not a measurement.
{"formula": "Y3ScO6", "space_group": "Cmc2_1", "property": "surface energy and band edges", "of": {"face": "(1 1 1)", "terminations": ["Y, with O at 0.18 Å and O at 0.59 Å beneath it as cut", "Sc, with 3 O at 0.50 Å beneath it as cut"]}, "method": {"name": "r²SCAN on a slab", "program": "dft"}, "notes": ["The cut breaks 12.8 Y–O (2.23 to 2.76 Å) and 4.8 Sc–O (2.02 to 2.35 Å) bonds per nm², for the two new faces together.", "The slab's two sides differ, so its energy and stress are their means, and any pair of numbers is in the order of the terminations.", "The slab is bare and stoichiometric. A learned potential (PET-OMat) chose its cut.", "The remaining notes are on the crystal's structure and ground state.", "The gap in r²SCAN is typically 20 to 30% too narrow, by our tests."], "caution": "Some of these results are doubtful; see the notes after them.", "structure": {"cell": {"a": 8.909, "b": 10.938, "c": 5.533}, "sites": [["Y", "4a", 0, 0.1028, 0], ["Y", "8b", 0.1998, 0.3874, 0.053], ["Sc", "4a", 0, 0.3388, 0.57], ["O", "4a", 0, 0.2775, 0.2254], ["O", "4a", 0, 0.4825, 0.8346], ["O", "8b", 0.1557, 0.2477, 0.7494], ["O", "8b", 0.1608, 0.0147, 0.2743]], "relaxed_in": "r²SCAN", "starting_structure": "a calculated one from the Alexandria database", "slab": {"atoms": 100, "thickness_A": 21.6, "surface_cell": {"a": 7.05, "b": 8.96, "gamma": 80.8}}}, "values": {"mean_surface_energy_J_per_m2": null, "ionisation_energy_eV": null, "electron_affinity_eV": null}, "ground_state": {"method": "r²SCAN", "program": "dft", "energy_above_hull_meV_per_atom": 66, "magnetic_order": "none"}, "notes_on_the_results": {"notes": ["As cut, the slab has an electric field inside, from a polar cut or from charge that passes between its sides, and it wasn't relaxed. Another termination of this face needn't have one. Such a field tilts a slab's levels, and makes its energy depend on its thickness. So its figures are unreliable, and none is given as a value.", "The remaining notes are on the crystal's structure and ground state.", "The crystal lies 66 meV per atom above another structure of this formula, one built by analogy with a form of Ho₃ScO₆, in space group R-3."], "on_the_method": {"known_error": "None applies, since it gives no value."}}, "run_times": {"this_property": ["The learned potential PET-OMat, first guess at the structure, which DFT may not use (20 atoms): 13 s on 4 vCPUs (Intel Xeon).", "The learned potential PET-OMat, screening and relaxations of candidate slabs, 4 runs (at most 128 atoms): from 3.0 min (1 face) to 8.2 min (13 faces) on 16 vCPUs (AMD EPYC), summing to 18 min.", "r²SCAN relaxation in a fixed cell, 4 runs (cell with vacuum): from 21 s (40 atoms, 9 k-points, 6 steps) to 56 s (100 atoms, 6 k-points, 7 steps) on 16 vCPUs (Intel Xeon), summing to 2.7 min.", "r²SCAN single point, 13 runs: from 9 s (40 atoms, 12 k-points, cell with vacuum) to 12 min (100 atoms, 56 k-points, cell with vacuum) on 16 vCPUs, summing to 33 min.", "r²SCAN single point, 5 runs: from 24 s (20 atoms, 48 k-points) to 47 s (20 atoms, 63 k-points) on 4 vCPUs (Intel Xeon), summing to 2.9 min.", "r²SCAN single point with band energies, 2 runs (cell with vacuum): 2.0 min (60 atoms, 12 k-points, bands at 22 k-points) and 2.7 min (100 atoms, 8 k-points, bands at 18 k-points) on 16 vCPUs (Intel Xeon).", "r²SCAN single point with band energies (20 atoms, 36 k-points, bands at 1 k-point): 17 s on 4 vCPUs (Intel Xeon).", "HSE06 single point with band energies (20 atoms, 36 k-points, bands at 3 k-points): 62 s on 16 vCPUs (Intel Xeon).", "HSE06 single point, 2 runs (6 k-points, cell with vacuum): 69 s (40 atoms) and 71 s (60 atoms) on 16 vCPUs.", "Together these used 17 vCPU-hours.", "These runs were for 5 cuts of its faces together."]}}